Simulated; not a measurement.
{"formula": "La4Ir3Ga16", "space_group": "P4/mmm", "property": "relaxed structure and formation energy", "method": {"name": "r²SCAN", "program": "dft", "known_error": "On alloys and other crystals with few anions or none in our tests, it missed measured formation enthalpies by 0.05 eV per atom and volumes by 1.5% on average. Its competing phases and elements may have used any of our builds. Put on one zero, their energies agreed within 0.13 meV per atom in nine of ten, but about one magnetic run in fifty ended in another state."}, "notes": ["A learned potential took the relaxation's first steps, and DFT finished it. No distortion of lower symmetry was looked for, except any that an order of spins or orbitals brings, so the crystal may be unstable against one.", "The values with spin–orbit coupling rest on a further run, with no atom moved. All the others leave it out.", "The hull is built from a list of measured and predicted phases of these elements, in the same method. Most of those were relaxed by a learned potential and then loosely by DFT, which in a few left the potential's cell as it was.", "In our tests the cohesive energies of 22 transition metals missed by 0.4 eV per atom on average, and a compound carries its elements' errors in proportion.", "The states at the Fermi level are averaged over about 0.1 eV.", "A label such as Ir1 counts that element's sites, in the structure's order.", "The formation energy is relative to double hcp La, fcc Ir and α-Ga.", "Our list of phases has no other structure of this formula, so none was compared."], "structure": {"cell": {"a": 6.253, "c": 11.459}, "sites": [["La", "4i", 0, 0.5, 0.1965], ["Ir", "1a", 0, 0, 0], ["Ir", "2e", 0, 0.5, 0.5], ["Ga", "2g", 0, 0, 0.2255], ["Ga", "2h", 0.5, 0.5, 0.1893], ["Ga", "4j", 0.2892, 0.2892, 0], ["Ga", "8r", 0.2453, 0.2453, 0.3857]], "relaxed_in": "r²SCAN", "before_relaxation": {"source": "a guess, made by putting other elements into a known structure and scaling its cell", "space_group": "P4/mmm", "cell": {"a": 6.293, "c": 11.51}, "sites": [["La", "4i", 0, 0.5, 0.1944], ["Ir", "1a", 0, 0, 0], ["Ir", "2e", 0, 0.5, 0.5], ["Ga", "2g", 0, 0, 0.2253], ["Ga", "2h", 0.5, 0.5, 0.1958], ["Ga", "4j", 0.2878, 0.2878, 0], ["Ga", "8r", 0.2484, 0.2484, 0.3846]]}}, "values": {"formation_energy_eV_per_atom": -0.672, "energy_above_hull_meV_per_atom": 22, "cohesive_energy_eV_per_atom": 4.26, "band_gap_eV": 0.0, "states_at_fermi_level_per_eV_per_atom": 0.16, "unenhanced_sommerfeld_coefficient_mJ_per_K2_per_mol_of_atoms": 0.39, "density_g_per_cm3": 8.33, "volume_Å3_per_atom": 19.48, "magnetic_order": "none", "formation_energy_with_spin_orbit_eV_per_atom": -0.668, "band_gap_with_spin_orbit_eV": 0.0, "states_at_fermi_level_with_spin_orbit_per_eV_per_atom": 0.16, "dimensions_of_bonding": 3, "is_polar": false, "nearest_neighbours_Å": {"Ir–Ga": 2.56, "Ga–Ga": 2.62, "La–Ga": 3.1}, "neighbours": {"La": "12 Ga at 3.10 to 3.17 Å and 1 Ir at 3.48 Å", "Ir1": "6 Ga (4 at 2.56 and 2 at 2.58 Å) [octahedron]", "Ir2": "8 Ga at 2.57 Å and 2 La at 3.48 Å", "Ga1 and Ga3": "1 Ir at 2.56 to 2.58 Å, 4 Ga at 2.64 to 2.86 Å and 4 La at 3.14 to 3.17 Å", "Ga2": "8 Ga (4 at 2.86 and 4 at 3.18 Å) and 4 La at 3.13 Å [cuboctahedron]", "Ga4": "2 Ir at 2.57 Å, 7 Ga at 2.62 to 3.18 Å and 2 La at 3.10 Å"}, "lowest_mixture_of_other_formulas": [{"formula": "La2Ir3Ga9", "space_group": "Cmcm", "share_of_atoms": 0.51, "formation_energy_eV_per_atom": -0.731, "structure_is_by_analogy": true}, {"formula": "La2IrGa10", "space_group": "I4/mmm", "share_of_atoms": 0.274, "formation_energy_eV_per_atom": -0.597, "structure_is_by_analogy": true}, {"formula": "La3Ga8", "space_group": "Immm", "share_of_atoms": 0.216, "formation_energy_eV_per_atom": -0.727, "structure_is_from": "Alexandria"}], "energy_above_that_mixture_meV_per_atom": 22}, "notes_on_the_results": {"notes": ["No lower state came from starting with parallel spins."]}, "run_times": {"relaxation_and_ground_state": ["The learned potential PET-MAD, first guess at the structure, which DFT may not use (23 atoms): 8 s on 4 vCPUs (AMD EPYC).", "r²SCAN single point, 2 runs (23 atoms): 25 s (72 k-points, light settings) and 33 s (32 k-points, spin-polarised) on 4 vCPUs (Intel Xeon).", "r²SCAN single point, 3 runs (23 atoms): from 16 s to 21 s (both of those: 72 k-points, spin-polarised, light settings) on 16 vCPUs (Intel Xeon), summing to 53 s.", "r²SCAN relaxation (23 atoms, 100 k-points, 6 steps): 31 s on 16 vCPUs (Intel Xeon).", "r²SCAN single point with band energies (23 atoms, 100 k-points, bands at 78 k-points): 39 s on 16 vCPUs (Intel Xeon).", "r²SCAN single point with density of states (23 atoms, 75 k-points, 600-point k-mesh for the density of states): 27 s on 16 vCPUs (Intel Xeon).", "r²SCAN+SOC single point with density of states (23 atoms, 75 k-points, 600-point k-mesh for the density of states): 78 s on 16 vCPUs (Intel Xeon).", "Together these used 65 vCPU-minutes."]}}